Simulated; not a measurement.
{"formula": "CoAsO2Cl", "space_group": "P2_1/m", "property": "orbital make-up of the electronic states", "method": {"name": "r²SCAN+U (U = 2.3 eV on Co), with Löwdin's projections of the states", "program": "our DFT code", "known_error": "In our tests on eleven compounds of Cr to Ni, VASP's U, which acts on other orbitals than our DFT code's, gave the d states 1 to 9 points more of the valence edge, in one made the lowest empty state another band's, and moved the d states' centre up by up to 0.4 eV and the anion's p down by up to 0.6 in the five where those were compared, while another choice of orbitals often changes a share by 10 to 60% of itself."}, "notes": ["Our DFT code projects the states on free atoms' orbitals, made orthogonal by Löwdin's method, and our own script averages over energy, so counts and shares are approximate.", "A shell's centre is the mean energy of the middle 80% of its filled states, over all its element's atoms, and its marks are the means around their 10% and 90% points. Its count includes its share of the bonds, so a formally empty shell has one too.", "What a shell has below the lowest energy that is counted, as in the 2s bands of N, O and F, is left out, so its count can be short.", "Energies are from the valence-band top, and states are counted down to −12 eV, or −17 for As 4s. A shell may have gaps between its marks, so its centre is a mean and needn't be a level. Weight in a distant band can pull a mark far out, and the centre too.", "The U lowers the filled states of the shell that it acts on and raises the empty ones, so these figures depend on its size.", "The shares of the highest filled and the lowest empty state are means over any states that are degenerate with them. Those within 0.3 eV can differ, since a flatter band nearby can outweigh that state.", "The rest of the states lies in shells that aren't named, such as most elements' outer s, or in no orbital, as between the atoms. Most metals' empty p shells aren't projected on, so their neighbours' counts and shares take in part of that weight.", "The remaining notes are on the crystal's structure and ground state.", "In our tests on oxides, the gap in r²SCAN with a U missed measured ones by 0.5 eV on average, and was about as often too wide as too narrow.", "r²SCAN+U can choose the wrong magnetic order, or give one to a crystal that really has none."], "caution": "The crystal's structure or ground state is in some doubt; see the notes after the results.", "values": {"filled_shells": {"Co 3d": {"electrons_per_atom": 7.2, "centre_eV": -3.55, "lower_mark_eV": -5.7, "upper_mark_eV": -1.4}, "As 4s": {"electrons_per_atom": 1.5, "centre_eV": -7.6, "lower_mark_eV": -11.3, "upper_mark_eV": -0.8}, "As 4p": {"electrons_per_atom": 1.7, "centre_eV": -4.34, "lower_mark_eV": -7.2, "upper_mark_eV": -0.9}, "O 2p": {"electrons_per_atom": 5.0, "centre_eV": -4.02, "lower_mark_eV": -7.9, "upper_mark_eV": -1.4}, "Cl 3p": {"electrons_per_atom": 5.6, "centre_eV": -2.85, "lower_mark_eV": -5.0, "upper_mark_eV": -1.2}}, "shares_within_0.3_eV_of_the_valence_band_top_percent": {"O 2p": 37, "Cl 3p": 18, "As 4p": 17, "As 4s": 16, "Co 3d": 9, "the rest": 3}, "shares_within_0.3_eV_of_the_conduction_band_bottom_percent": {"Co 3d": 90, "O 2p": 3, "As 4p": 2, "Cl 3p": 2, "the rest": 3}, "shares_of_the_highest_filled_state_percent": {"O 2p": 36, "Cl 3p": 20, "As 4p": 17, "As 4s": 16, "Co 3d": 8, "the rest": 2}, "shares_of_the_lowest_empty_state_percent": {"Co 3d": 88, "As 4p": 4, "O 2p": 2, "Cl 3p": 1, "As 4s": 1, "the rest": 3}}, "structure": {"cell": {"a": 5.82, "b": 3.748, "c": 6.997, "beta": 104.55}, "sites": [["Co", "2e", 0.1914, 0.25, 0.44], ["As", "2e", 0.1567, 0.25, 0.9035], ["O", "2e", 0.9628, 0.25, 0.0853], ["O", "2e", 0.9785, 0.25, 0.65], ["Cl", "2e", 0.5422, 0.25, 0.3213]], "relaxed_in": "r²SCAN+U (U = 2.3 eV on Co)", "starting_structure": "a calculated one from the Open Quantum Materials Database"}, "ground_state": {"method": "r²SCAN+U", "program": "our DFT code", "energy_above_hull_meV_per_atom": 88, "magnetic_order": "antiferromagnetic"}, "notes_on_the_results": {"notes": ["The remaining notes are on the crystal's structure and ground state.", "The electrons with a U may settle in several states, and this is the lowest that a search found in this cell."]}, "run_times": {"this_property": ["Our DFT code, r²SCAN+U single point with density of states (20 atoms, 80 k-points, 640-point k-mesh for the density of states, spin-polarised): 2.6 min on 16 vCPUs (Intel Xeon)."]}}